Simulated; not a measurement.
{"title": "A matched pair for the selective deposition of Mo: MoO₂Cl₂, with SiMe₃(NEt₂) as the inhibitor, on Mo(110) and on SiO₂", "precursor": "MoO₂Cl₂ [dichlorodioxomolybdenum]", "inhibitor": "SiMe₃(NEt₂) [(diethylamino)trimethylsilane]", "co-reactant": "H₂ [hydrogen]", "series": ["Selective deposition: MoO₂Cl₂ [dichlorodioxomolybdenum], after each inhibitor, on two surfaces. The first is bare Mo(110), and the second is amorphous SiO₂ with 4.1 OH per nm²"], "method": "Plane-wave PAW DFT, on periodic slabs. Learned potentials quenched any glass and proposed the poses and paths, and r²SCAN+rVV10 refined the lowest, so it gives the structures, bond lengths and charges. The other functionals' energies are single points on those structures, with hybrids only where the slab has a gap. A lower pose or path may exist, and only a few sorts of first reaction were searched. On a layer those were up to three sorts at what is left of the surface, and one attack on the inhibitor.", "known_errors": "Such calculations failed our test of whether they predict a measured selectivity. A kinetic rule, which we fixed beforehand, turned their energies into a call of growth on one surface, on the other, or with no selectivity. It was right for 22 of 50 published cases (44%), where always saying “no selectivity” is right for 25. Of the 25 selective cases it got 6 and had 3 backwards, and it called 9 of the other 25 selective. Where all the functionals agreed it was right for 19 of 38. On 24 further cases it got 11, as does that same guess. This tests the slabs, the energies and that rule together, and says nothing of any one energy's accuracy. The simpler comparisons of rates that are given here weren't tested themselves, and neither they nor the methods' agreement should be read as a forecast of whether or where a film grows. Each surface is one small, ideal patch, which is taken to stay as it is. A rate is that of the most reactive site that was found, however scarce, so a face with few such sites can seem as reactive as one with many. Steps, grain boundaries, dirt, later reactions, the precursor's decomposition in the gas and the growth of nuclei are left out, so a ratio of first steps' rates isn't a film's selectivity. This method's transition states missed our check against measurements: r²SCAN+rVV10 put 18 of 19, mostly of small molecules on silicon and metals, lower against the gas than experiments do, and was off by 0.38 eV on average (76% of their mean size, or 3.7 decades in a rate at 250 °C), and rev-vdW-DF2 by 0.30 eV (59%). A second check judged r²SCAN+rVV10's mean errors by pass marks that we fixed beforehand. Its measurements are mostly of small molecules, and its desorptions mostly of weakly bound ones, near 200 K. The 55 free-energy barriers to desorption from metals were 22% off, mostly too high, which passes, but is no better than guessing one value for all (rev-vdW-DF2 was 30% off, mostly too low, and misses). Without Au and Ag r²SCAN+rVV10's error is 32%, which would miss. The 31 on bare oxides and graphite were 18% off, which passes (rev-vdW-DF2 was 29% off, and misses). The 20 prefactors of desorption were 1.5 decades off, mostly too high, which only just passes, but is no better than guessing one value for all. The 16 free-energy barriers to a first reaction on metals were 26% off, mostly too low, which misses (rev-vdW-DF2 was 26% off, mostly too low, and misses). The 14 free-energy barriers to a layer's decomposition on metals were 51% off, mostly too high, which misses, and is no better than guessing one value for all (rev-vdW-DF2 was 50% off, and misses). The worst was four times too high, in a perfect layer that left its fragments no free site, and 3 more layers gave no value. The 10 chances that a precursor reacts at a collision were 4.2 decades off, too high in 8, which misses, and is no better than guessing one value for all (rev-vdW-DF2 was 4.0 decades off, too high in 8, and misses). About half of those references are our estimates from the dose that saturates a face, whereas the calculation is for its best site. The 12 chances that H₂ or CH₄ reacts at a collision with a metal were 1.6 decades off, too high in 12, which passes (rev-vdW-DF2 was 1.0 decades off, too high in 10, and passes). The 43 full layers' densities were 27% off, which misses. On metals the outcome was right for 42 of 43 molecules that react on heating, and 18 of 27 that leave whole, which misses. Another 5 of its slowest cases hadn't ended. No rate was checked for a precursor of Mo, Ru or Hf, on a native oxide, or for any precursor on a layer. The SiO₂ slab isn't in its lowest form. The values here count from the slab as it was prepared, unless they say otherwise.", "definitions": "Energies are electronic ones, in eV, with no zero-point term. A binding energy, a top and a reaction energy count from the surface and the molecule apart, and are negative where they lie lower. A reaction's top is its highest saddle, or what stands in for one, and its products may lie higher still. Its barrier is that top above the whole molecule's bound state, as it's given. No barrier was searched between that state and the gas or a path's start, so the desorption barrier is taken as the binding's size. A reaction's values are those of the site where its path was followed, and its product may lie lower at another. A table of the fastest reaction's rates takes each method's own fastest at each temperature. But on a layer each reaction's way in from the gas was followed too, and gives the top where it's the harder step. A layer's loss counts from the intact layer, with any co-reactant apart. It's that of one of the better-held molecules, so a weaker one may go sooner, and the last ones later. A method that has no value for it is given r²SCAN+rVV10's in the fates. Those and the uptakes are a freshly dosed layer's, before any co-reactant. A star marks what is bound to the surface, and ·H a molecule or ligand that has taken up a hydrogen.", "rates": {"about": "Rates are by transition-state theory, from each named method's energies on r²SCAN+rVV10's structures, with a value for each temperature. The spread is the range of the methods' logarithms. rev-vdW-DF2 and optB88-vdW are close kin, so their agreement shows little. Gases are ideal, with their translation, rigid rotation, symmetry number and spin. Calculated vibrations are r²SCAN+rVV10's harmonic ones, of the whole molecule and of the surface's light atoms that it engages. A small imaginary one counts as real, and any under 50 cm⁻¹ is raised to that. Vibrations from the clean face are r²SCAN+rVV10's harmonic ones for the same sort of state without the inhibitor, so they leave out any entropy that crowding takes. Estimated vibrations come from a rule of ours, which turns a gas's rigid motions into soft vibrations and is fitted to calculated ones, so their prefactors are only typical ones. On 919 calculated states, most of them outside that fit, it misses the free energy's thermal part by 12% on average (about 13-fold in a rate at 280 °C), and by far more with bulky ligands, so it's shifted to match a like calculated state where there is one. Every site is taken to cover 0.2 nm², to match the calculated one, to ignore its neighbours and to trap each molecule that strikes it while it's empty. Desorption follows from that by detailed balance. “At once” marks a constant over kT/h, about 10¹³ s⁻¹, where this theory fails and no spread is given. A reaction's rate is how fast an unreacted site is converted for good, if that were its only reaction. A product can fall back until its by-product leaves, or until a further step uses it up, which is assumed to take a second. Only the time that a site spends unreacted is counted, so a rate can exceed that step's. A reaction with no barrier, whose product lies below the bound molecule, is taken straight from the gas, with no wait as that molecule, so its rate is an upper limit. A layer's group that leaves as a molecule counts as lost only once it's in the gas. An H atom that splits off an arriving molecule on a metal is assumed not to return. The rate includes the wait for a molecule, so it can't exceed the collisions, and methods that all reach that limit may still differ on the barrier. Tunnelling, other conformers and a weakly bound molecule's free gliding are left out, so the spread isn't the whole error. These are single steps on an ideal face, and not rates of growth.", "celsius": [250, 400, 550], "pressures_Pa": {"precursor": 10, "inhibitor": 100, "co-reactant": 100}}, "surfaces": {"Mo(110)": {"is": "bare Mo(110)", "work_function_eV": {"r²SCAN+rVV10": 4.74}}, "SiO₂": {"is": "amorphous SiO₂ with 4.1 OH per nm²", "note": "This is one patch of 1.5 nm² of one glass, whose sites differ from each other and from other patches'. It has strained small rings, and hollows about 5 Å deep.", "slab's_band_edges_from_the_vacuum_eV": {"r²SCAN+rVV10": {"highest_filled": -8.15, "lowest_empty": -1.93}, "HSE06-D3(BJ)": {"highest_filled": -9.09, "lowest_empty": -1.75}}}}, "precursor_on_the_clean_surfaces": {"Mo(110)": {"cell": "1.12 nm², 64 atoms before the gas, 3×3 k-points and 540 eV", "doubts": ["Some of these results are doubtful; see the notes after them."], "whole_molecule": {"held_by": "4 bonds between its Mo and the face's Mo, 4 bonds between its O and the face's Mo and 5 bonds between its Cl and the face's Mo", "shortest_distances_Å": {"its Mo to the face's Mo": 2.39, "its O to the face's Mo": 1.91, "its Cl to the face's Mo": 2.51}, "its_most_stretched_bond": "Mo–Cl, by 27%", "bader_charge_of_the_bound_molecule_e": -2.42, "binding_energy_eV": {"r²SCAN+rVV10": -5.06, "rev-vdW-DF2": -4.54, "optB88-vdW": -4.52, "spread": "0.54 eV (11%)"}, "vibrations": "calculated", "desorption": {"log10_prefactor_per_second_at_400_C": 17.6, "log10_rate_constant_per_second": {"r²SCAN+rVV10": [-30.1, -19.5, -12.7], "rev-vdW-DF2": [-25.1, -15.5, -9.5], "optB88-vdW": [-24.9, -15.4, -9.4], "spread": [5.2, 4.1, 3.3]}}}, "fastest_reaction_by_r²SCAN+rVV10_at_400_C": {"equation": "MoO₂Cl₂ → MoO₂Cl* + Cl*", "doubts": ["Some of these results are doubtful; see the notes after them."], "sort": "scission of its Mo–Cl bond", "bader_charge_of_the_gas's_atoms_at_its_end_e": -2.71, "reaction_energy_eV": {"r²SCAN+rVV10": -5.98, "rev-vdW-DF2": -5.35, "optB88-vdW": -5.3, "spread": "0.68 eV (11%)"}, "vibrations": "calculated", "notes_on_the_results": {"doubts": ["No barrier was found on the path to its product, so its rate is an upper limit.", "Its reaction energy is that of a lower form of the product, to which no way was calculated."]}}, "other_reactions": [{"equation": "MoO₂Cl₂ → MoOCl* + O* + Cl*, in which further bonds part too", "doubts": ["Some of these results are doubtful; see the notes after them."], "r²SCAN+rVV10": {"reaction_energy_eV": -6.15}, "notes_on_the_results": {"doubts": ["Another proposed path, which might be lower, came to nothing in DFT.", "One of its bonds parts where no saddle was located, so its saddle is that of another stage.", "Bonds other than its own changed too, and the energies include that."]}}], "notes_on_the_results": {"doubts": ["The bound molecule has a bond far longer than in the gas (Mo–Cl, by 27%), so it's only loosely called whole.", "The single point of the bound molecule has a force of 0.18 eV/Å, where the run that made its structure had 0.02. That run had no spin, and the single point has moments."]}}, "SiO₂": "It isn't given here."}, "inhibitor_on_the_clean_surfaces": {"Mo(110)": {"cell": "1.12 nm², 64 atoms before the gas, 3×3 k-points and 510 eV", "whole_molecule": {"held_by": "1 bond between its N and the face's Mo", "shortest_distances_Å": {"its N to the face's Mo": 2.62}, "its_most_stretched_bond": "Si–N, by 5%", "bader_charge_of_the_bound_molecule_e": -0.14, "binding_energy_eV": {"r²SCAN+rVV10": -1.18, "rev-vdW-DF2": -0.95, "optB88-vdW": -1.03, "spread": "0.23 eV (19%)"}, "vibrations": "calculated", "desorption": {"log10_prefactor_per_second_at_400_C": 18.7, "log10_rate_constant_per_second": {"r²SCAN+rVV10": [7.9, 10.3, 11.8], "rev-vdW-DF2": [10.0, 12.0, 13.2], "optB88-vdW": [9.3, 11.4, 12.7], "spread": [2.1, 1.7, 1.4]}}}, "fastest_reaction_by_r²SCAN+rVV10_at_400_C": {"equation": "SiMe₃(NEt₂) → C₇H₁₈NSi* + H*, by C–H scission", "doubts": ["Some of these results are doubtful; see the notes after them."], "sort": "scission of one of its C–H bonds", "lengths_at_its_top_Å": {"C–H, parting": 1.5}, "bader_charge_of_the_gas's_atoms_at_its_end_e": -1.04, "reaction_energy_eV": {"r²SCAN+rVV10": -1.85, "rev-vdW-DF2": -1.54, "optB88-vdW": -1.53, "spread": "0.32 eV (17%)"}, "vibrations": "calculated", "log10_prefactor_per_second_at_400_C": 12.8, "notes_on_the_results": {"doubts": ["By r²SCAN+rVV10 at 400 °C its H could return within a second, so its rate holds only if that H is carried off."]}}, "other_reactions": [{"equation": "SiMe₃(NEt₂) → SiMe₃* + NEt₂*", "no_result": "DFT followed it, but its top, its product or its rate was unsound, so its values are left out. As calculated it wasn't clearly faster than those that are given, though it might be."}]}, "SiO₂": {"cell": "1.45 nm², 101 atoms before the gas, 1×1 k-points and 540 eV", "whole_molecule": {"held_by": "1 hydrogen bond between its N and the face's H", "shortest_distances_Å": {"its N to the face's H": 1.59}, "its_most_stretched_bond": "Si–N, by 4%", "bader_charge_of_the_bound_molecule_e": 0.13, "binding_energy_eV": {"r²SCAN+rVV10": -1.06, "rev-vdW-DF2": -0.99, "optB88-vdW": -1.25, "HSE06-D3(BJ)": -1.11, "ωB97M-V": -1.01, "spread": "0.26 eV (25%)"}, "vibrations": "calculated", "desorption": {"log10_prefactor_per_second_at_400_C": 18.6, "log10_rate_constant_per_second": {"r²SCAN+rVV10": [9.4, 11.5, 12.8], "rev-vdW-DF2": [10.0, 12.0, 13.2], "optB88-vdW": [7.6, 10.1, 11.6], "HSE06-D3(BJ)": [8.9, 11.1, 12.5], "ωB97M-V": [9.9, 11.8, 13.1], "spread": [2.4, 1.9, 1.6]}}}, "fastest_reaction_by_r²SCAN+rVV10_at_400_C": {"equation": "O–H* + SiMe₃(NEt₂) → O–SiMe₃* + HNEt₂", "sort": "exchange of its NEt₂ with the face's O–H", "lengths_at_its_top_Å": {"O–H, parting": 2.32, "H–N, forming": 1.02, "Si–O, forming": 1.88}, "reaction_energy_with_the_by_product_in_the_gas_eV": {"r²SCAN+rVV10": -1.03, "rev-vdW-DF2": -0.95, "optB88-vdW": -1.03, "HSE06-D3(BJ)": -1.04, "ωB97M-V": -1.0, "spread": "0.09 eV (9%)"}, "desorption_barrier_of_the_by_product_eV": {"r²SCAN+rVV10": 0.55, "rev-vdW-DF2": 0.51, "optB88-vdW": 0.79, "HSE06-D3(BJ)": 0.64, "ωB97M-V": 0.62, "spread": "0.28 eV (51%)"}, "vibrations": "calculated", "log10_prefactor_per_second_at_400_C": 11.6}}}, "inhibitor_layers": {"Mo(110)": {"form": "a layer of C₄H₁₀N and SiC₃H₉ from SiMe₃(NEt₂), held by N–Mo bonds (SiMe₃(NEt₂) → C₄H₁₀N* + SiC₃H₉*)", "molecules_in_the_cell": 2, "molecules_per_nm2": 1.3, "height_Å": 4.5, "bonds_to_the_face_of_its_largest_fragment": {"N–Mo": {"for_each_molecule": 2.0, "mean_Å": 2.22}}, "share_of_the_face_hidden_from_above": 0.82, "widest_opening_from_above_Å": 1.9, "widest_opening_with_one_missing_Å": 7.2, "energy_of_adding_the_first_eV": {"r²SCAN+rVV10": -2.74, "rev-vdW-DF2": -2.48, "optB88-vdW": -2.4, "spread": "0.34 eV (12%)"}, "loss_by_heat": {"equation": "C₃H₉Si* → CH₃* + C₂H₆Si*", "doubts": ["Only the scission of one of each molecule's Si–C bonds was searched. Its other bonds may part far sooner.", "Some of these results are doubtful; see the notes after them."], "reaction_energy_eV": {"r²SCAN+rVV10": 0.04, "rev-vdW-DF2": 0.04, "optB88-vdW": 0.07, "spread": "0.03 eV"}, "vibrations": "calculated and estimated", "log10_rate_of_crossing_its_top_per_molecule_per_second": {"r²SCAN+rVV10": [8.7, 9.7, 10.3], "rev-vdW-DF2": [8.9, 9.8, 10.4], "optB88-vdW": [8.6, 9.6, 10.2], "spread": [0.3, 0.2, 0.2]}, "notes_on_the_results": {"doubts": ["By r²SCAN+rVV10 at 400 °C its product mostly falls back, so its rate of crossing is an upper limit on its decomposing by this path.", "In C₃H₉Si* → CH₃* + C₂H₆Si* nothing was followed to the gas. Its products lie where the path ended, which may be far above their lowest places. So the molecule may decompose nearly as fast as it crosses that top."]}}, "loss_by_H₂": {"equation": "C₃H₉Si* + H₂ → C₃H₁₀Si + H*", "doubts": ["Some of these results are doubtful; see the notes after them."], "reaction_energy_with_the_by_product_in_the_gas_eV": {"r²SCAN+rVV10": 0.58, "rev-vdW-DF2": 0.55, "optB88-vdW": 0.57, "spread": "0.03 eV (5%)"}, "vibrations": "calculated", "log10_rate_per_molecule_per_second": {"rev-vdW-DF2": [-2.1, -0.8, 0.1], "optB88-vdW": [-2.2, -0.8, 0.1]}, "notes_on_the_results": {"doubts": ["Another proposed path, which might be lower, came to nothing in DFT.", "Its saddle is very loose, or another motion's.", "A path with a saddle 1.58 eV lower was passed over, for its poorer product or its other stages."]}}}, "SiO₂": {"form": "a layer of SiC₃H₉ from SiMe₃(NEt₂), held by Si–O bonds, in place of some of the face's H (SiMe₃(NEt₂) + H* → SiC₃H₉* + C₄H₁₁N)", "molecules_in_the_cell": 4, "molecules_per_nm2": 2.8, "height_Å": 3.1, "bonds_to_the_face": {"Si–O": {"for_each_molecule": 1.0, "mean_Å": 1.67}}, "share_of_the_face_hidden_from_above": 0.79, "widest_opening_from_above_Å": 3.2, "widest_opening_with_one_missing_Å": 5.1, "face's_protons_left_in_the_cell": {"O–H": 2}, "energy_of_adding_the_first_eV": {"r²SCAN+rVV10": -1.11, "rev-vdW-DF2": -1.02, "optB88-vdW": -1.14, "HSE06-D3(BJ)": -1.16, "ωB97M-V": -1.09, "spread": "0.14 eV (13%)"}, "loss_by_heat": {"equation": "C₃H₉OSi* + H* → C₃H₁₀OSi", "doubts": ["Some of these results are doubtful; see the notes after them."], "reaction_energy_with_the_by_product_in_the_gas_eV": {"r²SCAN+rVV10": 2.16, "rev-vdW-DF2": 1.95, "optB88-vdW": 2.2, "HSE06-D3(BJ)": 2.31, "ωB97M-V": 2.17, "spread": "0.36 eV (17%)"}, "vibrations": "calculated and estimated", "log10_rate_per_molecule_per_second": {"r²SCAN+rVV10": [-1.4, 2.0, 4.1], "rev-vdW-DF2": [-0.4, 2.7, 4.7], "optB88-vdW": [-1.4, 2.1, 4.2], "HSE06-D3(BJ)": [-2.5, 1.2, 3.5], "ωB97M-V": [-1.7, 1.7, 3.9], "spread": [2.1, 1.5, 1.2]}, "notes_on_the_results": {"doubts": ["Its top has no imaginary vibration among the atoms that were moved, so it's very flat, or needs more of the face to move.", "A path with a saddle 0.28 eV lower was passed over, for its poorer product or its other stages.", "The step C₃H₉OSi* + H* → C₃H₁₀OSi uses up a cell's 2 remaining acidic H, so by itself it can take at most 2 of its 4 molecules, and only thins the layer.", "The layer is crowded, in that its weakest molecule gains 0.4 eV less than a lone one in r²SCAN+rVV10. Any one molecule's loss can relieve that, so a fast loss may only thin the layer."]}}, "loss_by_H₂": {"equation": "C₃H₉Si* + H₂ → C₃H₁₀Si + H*", "doubts": ["Some of these results are doubtful; see the notes after them."], "reaction_energy_with_the_by_product_in_the_gas_eV": {"rev-vdW-DF2": 1.13, "optB88-vdW": 1.39, "HSE06-D3(BJ)": 1.21, "ωB97M-V": 1.29}, "vibrations": "calculated", "log10_rate_per_molecule_per_second": {"rev-vdW-DF2": [-19.4, -14.2, -10.9], "optB88-vdW": [-19.9, -14.6, -11.2], "HSE06-D3(BJ)": [-20.0, -14.7, -11.3], "ωB97M-V": [-21.4, -15.8, -12.2]}, "notes_on_the_results": {"doubts": ["The layer is crowded, in that its weakest molecule gains 0.4 eV less than a lone one in r²SCAN+rVV10. Any one molecule's loss can relieve that, so a fast loss may only thin the layer."]}}}}, "precursor_on_a_full_layer": {"Mo(110)": {"note": "These take the layer as given, though r²SCAN+rVV10 doesn't show it to stay at 250 or 400 or 550 °C.", "cell": "1.54 nm², with 144 atoms in the slab and its layer, 2×2 k-points and a cutoff of 540 eV", "not_searched": ["No further reaction was searched, since in the learned potential the precursor reacts freely with the face itself."], "whole_molecule": {"held_by": "bonding of its O to the face's Mo", "shortest_distances_Å": {"its O to the face's Mo": 2.03}, "height_of_its_Mo_above_the_undisturbed_layer's_highest_heavy_atom_Å": 0.6, "bader_charge_of_the_bound_molecule_e": -0.89, "binding_energy_eV": {"r²SCAN+rVV10": -1.42, "rev-vdW-DF2": -0.99, "optB88-vdW": -1.22, "spread": "0.43 eV (30%)"}, "vibrations": "estimated", "desorption": {"log10_prefactor_per_second_at_400_C": 18.2, "log10_rate_constant_per_second": {"r²SCAN+rVV10": [5.5, 8.4, 10.1], "rev-vdW-DF2": [9.6, 11.6, 12.8], "optB88-vdW": [7.5, 9.9, 11.4], "spread": [4.1, 3.2, 2.7]}}}}, "SiO₂": {"note": "These take the layer as given, though r²SCAN+rVV10 doesn't show it to stay at 400 or 550 °C.", "cell": "1.45 nm², with 149 atoms in the slab and its layer, 1×1 k-points and a cutoff of 540 eV", "whole_molecule": {"held_by": "no bond or hydrogen bond, going by distances", "shortest_distances_Å": {"its Mo to an inhibitor's H": 2.97}, "height_of_its_Mo_above_the_undisturbed_layer's_highest_heavy_atom_Å": 0.5, "bader_charge_of_the_bound_molecule_e": -0.01, "binding_energy_eV": {"r²SCAN+rVV10": -0.47, "rev-vdW-DF2": -0.38, "optB88-vdW": -0.61, "HSE06-D3(BJ)": -0.61, "ωB97M-V": -0.52, "spread": "0.23 eV (49%)"}, "vibrations": "estimated", "desorption": {"log10_rate_constant_per_second": {"r²SCAN+rVV10": ["at once", "at once", "at once"], "rev-vdW-DF2": ["at once", "at once", "at once"], "optB88-vdW": [12.0, 13.0, "at once"], "HSE06-D3(BJ)": [11.9, 12.9, "at once"], "ωB97M-V": [12.8, "at once", "at once"]}}}, "fastest_reaction_by_r²SCAN+rVV10_at_400_C": {"equation": "O–H* + MoO₂Cl₂ → O–MoO₂Cl* + HCl", "sort": "exchange of its Cl with the face's O–H", "lengths_at_its_top_Å": {"O–H, parting": 1.25, "H–Cl, forming": 1.5, "Mo–O, forming": 2.0}, "reaction_energy_with_the_by_product_in_the_gas_eV": {"r²SCAN+rVV10": 0.28, "rev-vdW-DF2": 0.5, "optB88-vdW": 0.28, "HSE06-D3(BJ)": 0.2, "ωB97M-V": 0.13, "spread": "0.37 eV (132%)"}, "desorption_barrier_of_the_by_product_eV": {"r²SCAN+rVV10": 0.2, "rev-vdW-DF2": 0.18, "optB88-vdW": 0.23, "HSE06-D3(BJ)": 0.22, "ωB97M-V": 0.19, "spread": "0.05 eV (25%)"}, "vibrations": "calculated and estimated", "log10_prefactor_per_second_at_400_C": 11.4}, "other_reactions": [{"equation": "O–[C₃H₉Si]* + MoO₂Cl₂ → O–MoOCl₂(O[C₃H₉Si])*, where the inhibitor's group is in square brackets", "r²SCAN+rVV10": {"reaction_energy_eV": -0.33}, "notes_on_the_results": {"doubts": ["At 400 °C its product mostly falls back."]}}]}}, "precursor_on_a_layer_with_one_molecule_missing": {"Mo(110)": {"note": "These take the layer as given, though r²SCAN+rVV10 doesn't show it to stay at 250 or 400 or 550 °C.", "cell": "1.54 nm², with 116 atoms in the slab and its layer, 2×2 k-points and a cutoff of 540 eV", "not_searched": ["No further reaction was searched, since in the learned potential the precursor reacts freely with the face itself."], "whole_molecule": {"held_by": "bonding of its Mo to the face's Mo, bonding of its O to the face's Mo and bonding of its Cl to the face's Mo", "shortest_distances_Å": {"its O to the face's Mo": 2.1, "its Mo to the face's Mo": 2.69}, "height_of_its_Mo_above_the_undisturbed_layer's_highest_heavy_atom_Å": -1.2, "bader_charge_of_the_bound_molecule_e": -1.91, "binding_energy_eV": {"r²SCAN+rVV10": -4.85, "rev-vdW-DF2": -4.34, "optB88-vdW": -4.31, "spread": "0.54 eV (11%)"}, "vibrations": "estimated", "desorption": {"log10_prefactor_per_second_at_400_C": 18.2, "log10_rate_constant_per_second": {"r²SCAN+rVV10": [-27.5, -17.3, -10.9], "rev-vdW-DF2": [-22.6, -13.4, -7.7], "optB88-vdW": [-22.3, -13.3, -7.6], "spread": [5.2, 4.0, 3.3]}}}, "fastest_reaction_by_r²SCAN+rVV10_at_400_C": {"equation": "MoO₂Cl₂ → MoO₂Cl* + Cl*", "doubts": ["Some of these results are doubtful; see the notes after them."], "sort": "scission of its Mo–Cl bond", "reaction_energy_eV": {"r²SCAN+rVV10": -5.83, "rev-vdW-DF2": -5.26, "optB88-vdW": -5.23, "spread": "0.60 eV (10%)"}, "vibrations": "from the clean face and estimated", "notes_on_the_results": {"doubts": ["No barrier was found on the path to its product, so its rate is an upper limit.", "That nothing hinders its way from the gas is the learned potential's finding alone."]}}, "other_reactions": [{"equation": "MoO₂Cl₂ → its products* (Mo–Cl parted)", "doubts": ["Some of these results are doubtful; see the notes after them."], "r²SCAN+rVV10": {"reaction_energy_eV": -5.35}, "notes_on_the_results": {"doubts": ["No barrier was found.", "That nothing hinders its way from the gas is the learned potential's finding alone."]}}]}, "SiO₂": {"note": "These take the layer as given, though r²SCAN+rVV10 doesn't show it to stay at 400 or 550 °C.", "cell": "1.45 nm², with 137 atoms in the slab and its layer, 1×1 k-points and a cutoff of 540 eV", "whole_molecule": {"held_by": "bonding of its Mo to the face's O and hydrogen bonding of its Cl to the face's H", "shortest_distances_Å": {"its Cl to the face's H": 2.59, "its Mo to the face's O": 2.45}, "height_of_its_Mo_above_the_undisturbed_layer's_highest_heavy_atom_Å": 0.3, "bader_charge_of_the_bound_molecule_e": -0.05, "binding_energy_eV": {"r²SCAN+rVV10": -0.56, "rev-vdW-DF2": -0.41, "optB88-vdW": -0.62, "HSE06-D3(BJ)": -0.63, "ωB97M-V": -0.61, "spread": "0.22 eV (39%)"}, "vibrations": "estimated", "desorption": {"log10_rate_constant_per_second": {"r²SCAN+rVV10": [12.0, "at once", "at once"], "rev-vdW-DF2": ["at once", "at once", "at once"], "optB88-vdW": [11.4, 12.8, "at once"], "HSE06-D3(BJ)": [11.3, 12.7, "at once"], "ωB97M-V": [11.5, 12.8, "at once"]}}}, "fastest_reaction_by_r²SCAN+rVV10_at_400_C": {"equation": "O–H* + MoO₂Cl₂ → O–MoO₂Cl* + HCl", "sort": "exchange of its Cl with the face's O–H", "lengths_at_its_top_Å": {"O–H, parting": 1.27, "H–Cl, forming": 1.51, "Mo–O, forming": 2.05}, "reaction_energy_with_the_by_product_in_the_gas_eV": {"r²SCAN+rVV10": 0.15, "rev-vdW-DF2": 0.19, "optB88-vdW": 0.04, "HSE06-D3(BJ)": 0.02, "ωB97M-V": 0.08, "spread": "0.17 eV (113%)"}, "desorption_barrier_of_the_by_product_eV": {"r²SCAN+rVV10": 0.44, "rev-vdW-DF2": 0.37, "optB88-vdW": 0.44, "HSE06-D3(BJ)": 0.4, "ωB97M-V": 0.39, "spread": "0.07 eV (16%)"}, "vibrations": "calculated and estimated", "log10_prefactor_per_second_at_400_C": 13.2}, "other_reactions": [{"equation": "O–[C₃H₉Si]* + MoO₂Cl₂ → O–MoO₂Cl* + [C₃H₉Si]Cl, where the inhibitor's group is in square brackets", "r²SCAN+rVV10": {"reaction_energy_with_the_by_product_in_the_gas_eV": 0.21}}]}}, "comparison": {"about": "These are calculated steps on ideal slabs, and no forecast of whether or where a film grows, even where the methods agree. A rule that we built on such steps called 22 of 50 published cases of selective deposition rightly (44%), where always saying “no selectivity” gets 25. What follows comes from the same states as the rates above. The precursor's uptake is how often an empty site gains it for at least a second. Where the bound molecule stays that long, every collision is assumed to count, less any that a calculated saddle before that state turns back. Otherwise it's the collisions times the chance of its likeliest reaction that leaves its central atom there. It has a range where a product can fall back or carry that atom off, or where the whole molecule, if it ignored its neighbours, would fill most sites but leaves within a second, as the further step that uses that state up takes a second or no time. Where r²SCAN+rVV10 has a by-product leave within that second, its calculated exit is the further step, and gives no range. By our own criterion the inhibitor stays where a lone molecule takes the layer's form within 100 s at 100 Pa, and then can't return to the gas within a second. A form that loses an H to a metal, or an acidic one to a bare metallic nitride's N or a metal's adsorbed O (whose hop to the metal is assumed), stays instead unless it's over 0.2 eV uphill in free energy, with that H adsorbed or gone as H₂ at 0.1 Pa, and always where we lack the H's energy. The layer is then taken to be complete, unless heat removes one of its molecules, or takes one over the top of a scission on a metal (other than a β hydrogen's), within a second, which may only thin it, and the precursor then has no rate. Nor has it where a form that wouldn't last crosses such a top, or loses one of two fragments other than H, sooner than it returns to the gas. Otherwise, where no form stays the surface is taken to be clean, though a few molecules may still break there, and where only another form does, whose layer wasn't calculated, the precursor has no rate. A layer is full by our own cut-off on what a further molecule gains, and a missing molecule's site is as it was before the inhibitor came. Further bonds, cross-links and reactions of a molecule's leftover ligands are left out, and only a few sorts of loss were searched. A form that has given off a by-product is assumed not to return, though on a hydroxylated oxide it might, by taking a neighbouring OH's proton.", "the_inhibitor's_fate": {"Mo(110)": {"note": "These leave out a possible way of decomposing, which wasn't searched.", "r²SCAN+rVV10": ["thins or decomposes", "thins or decomposes", "has no known fate (its reaction has no sound top)"], "rev-vdW-DF2": ["thins or decomposes", "thins or decomposes", "thins or decomposes"], "optB88-vdW": ["has no known fate (its reaction has no sound top)", "has no known fate (its reaction has no sound top)", "has no known fate (its reaction has no sound top)"]}, "SiO₂": {"r²SCAN+rVV10": ["stays", "is thinned by heat", "is thinned by heat"], "rev-vdW-DF2": ["stays", "is thinned by heat", "is thinned by heat"], "optB88-vdW": ["stays", "is thinned by heat", "is thinned by heat"], "HSE06-D3(BJ)": ["stays", "is thinned by heat", "is thinned by heat"], "ωB97M-V": ["stays", "is thinned by heat", "is thinned by heat"]}}}, "run_times": {"about": "Measured hours of all the calculations that this pair draws on, most of which other records share. A card is a GPU.", "programs": ["dft", "dft", "PET-MAD-S 1.6.0", "simple-dftd3 1.7"], "r²SCAN+rVV10": {"core_hours": 1293.26}, "rev-vdW-DF2": {"core_hours": 117.85}, "optB88-vdW": {"core_hours": 127.36}, "HSE06-D3(BJ)": {"core_hours": 44.36, "card_hours": 0.06}, "ωB97M-V": {"core_hours": 82.27, "card_hours": 0.11}, "searches, and other runs": {"core_hours": 462.99, "card_hours": 0.18}}}